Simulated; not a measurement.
{"formula": "Ba2Pt2Au", "space_group": "Immm", "property": "relaxed structure and formation energy", "method": {"name": "r²SCAN", "program": "our DFT code", "known_error": "On alloys and other crystals with few anions or none in our tests, it missed measured formation enthalpies by 0.05 eV per atom and volumes by 1.5% on average. Its competing phases and elements may have used any of our builds. Put on one zero, their energies agreed within 0.13 meV per atom in nine of ten, but about one magnetic run in fifty ended in another state."}, "notes": ["A learned potential took the relaxation's first steps, and DFT finished it. No distortion of lower symmetry was looked for, except any that an order of spins or orbitals brings, so the crystal may be unstable against one.", "The values with spin–orbit coupling rest on a further run, with no atom moved. All the others leave it out. In our tests on six compounds, our DFT code and VASP differed by 0.01 eV per atom on average in the coupling's effect on the formation energy.", "The hull is built from a list of measured and predicted phases of these elements, in the same method. Most of those were relaxed by a learned potential and then loosely by DFT, which in a few left the potential's cell as it was.", "In our tests the cohesive energies of 22 transition metals missed by 0.4 eV per atom on average, and a compound carries its elements' errors in proportion.", "The states at the Fermi level are averaged over about 0.1 eV.", "The formation energy is relative to bcc Ba, fcc Pt and fcc Au.", "Our list of phases has no other structure of this formula, so none was compared."], "values": {"formation_energy_eV_per_atom": -0.826, "energy_above_hull_meV_per_atom": 49, "cohesive_energy_eV_per_atom": 4.6, "band_gap_eV": 0.0, "states_at_fermi_level_per_eV_per_atom": 0.33, "unenhanced_sommerfeld_coefficient_mJ_per_K2_per_mol_of_atoms": 0.77, "density_g_per_cm3": 10.94, "volume_Å3_per_atom": 26.16, "magnetic_order": "none", "formation_energy_with_spin_orbit_eV_per_atom": -0.791, "band_gap_with_spin_orbit_eV": 0.0, "states_at_fermi_level_with_spin_orbit_per_eV_per_atom": 0.38, "dimensions_of_bonding": 3, "is_polar": false, "nearest_neighbours_Å": {"Pt–Pt": 2.81, "Pt–Au": 2.83, "Ba–Pt": 3.23}, "neighbours": {"Ba": "6 Pt (2 at 3.23 and 4 at 3.35 Å), 4 Au (2 at 3.38 and 2 at 3.78 Å) and 5 Ba (1 at 3.65 and 4 at 3.89 Å)", "Pt": "2 Pt at 2.81 and 2.88 Å, 2 Au at 2.83 Å and 6 Ba (2 at 3.23 and 4 at 3.35 Å)", "Au": "4 Pt at 2.83 Å and 8 Ba (4 at 3.38 and 4 at 3.78 Å) [icosahedron]"}, "lowest_mixture_of_other_formulas": [{"formula": "Ba2Pt3", "space_group": "Cmce", "share_of_atoms": 0.5, "formation_energy_eV_per_atom": -0.903, "structure_is_from": "OQMD"}, {"formula": "BaAu2", "space_group": "P6/mmm", "share_of_atoms": 0.3, "formation_energy_eV_per_atom": -0.816, "structure_is_from": "the Materials Project"}, {"formula": "BaPt", "space_group": "P6_3/mmc", "share_of_atoms": 0.2, "formation_energy_eV_per_atom": -0.893, "structure_is_from": "the Materials Project"}], "energy_above_that_mixture_meV_per_atom": 49}, "structure": {"cell": {"a": 4.873, "b": 5.69, "c": 9.432}, "sites": [["Ba", "4i", 0, 0, 0.3063], ["Pt", "4g", 0, 0.2534, 0], ["Au", "2b", 0, 0.5, 0.5]], "relaxed_in": "r²SCAN", "before_relaxation": {"source": "a calculated one from the Alexandria database", "space_group": "Immm", "cell": {"a": 4.902, "b": 5.761, "c": 9.565}, "sites": [["Ba", "4i", 0, 0, 0.3064], ["Pt", "4g", 0, 0.2548, 0], ["Au", "2b", 0, 0.5, 0.5]]}}, "notes_on_the_results": {"notes": ["No lower state came from starting with parallel spins."]}, "run_times": {"relaxation_and_ground_state": ["The learned potential PET-MAD, first guess at the structure, which DFT may not use (5 atoms): 11 s on 4 vCPUs (AMD EPYC).", "Our DFT code, r²SCAN single point, 5 runs (5 atoms): from 8 s (240 k-points, light settings) to 22 s (720 k-points) on 4 vCPUs (AMD EPYC), summing to 69 s.", "Our DFT code, r²SCAN relaxation (5 atoms, 300 k-points, 5 steps): 16 s on 4 vCPUs (AMD EPYC).", "Our DFT code, r²SCAN single point with band energies (5 atoms, 384 k-points, bands at 270 k-points): 39 s on 4 vCPUs (AMD EPYC).", "Our DFT code, r²SCAN single point with density of states (5 atoms, 135 k-points, 1,080-point k-mesh for the density of states): 22 s on 4 vCPUs (AMD EPYC).", "Our DFT code, r²SCAN+SOC single point with density of states (5 atoms, 135 k-points, 1,080-point k-mesh for the density of states): 20 s on 16 vCPUs (AMD EPYC).", "Together these used 16 vCPU-minutes."]}}